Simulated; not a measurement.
{"formula": "KHgF3", "space_group": "Pm-3m", "property": "orbital make-up of the electronic states", "method": {"name": "r²SCAN, with Löwdin's projections of the states", "program": "our DFT code", "known_error": "In our tests on 61 crystals, our DFT code and VASP agreed within 0.05 eV on a centre and 1 point on a share nine times in ten, but another choice of orbitals often changes a share by 10 to 60% of itself, and typically moves a centre by 0.1 eV, or by 0.3 for an early metal's d and 0.7 for a metal's p."}, "notes": ["Our DFT code projects the states on free atoms' orbitals, made orthogonal by Löwdin's method, and our own script averages over energy, so counts and shares are approximate.", "A shell's centre is the mean energy of the middle 80% of its filled states, over all its element's atoms, and its marks are the means around their 10% and 90% points. Its count includes its share of the bonds, so a formally empty shell has one too.", "What a shell has below the lowest energy that is counted, as in the 2s bands of N, O and F, is left out, so its count can be short.", "Energies are from the valence-band top, and states are counted down to −12 eV, or −17 for K 3p and Hg 5d. A shell may have gaps between its marks, so its centre is a mean and needn't be a level. Weight in a distant band can pull a mark far out, and the centre too.", "The shares of the highest filled and the lowest empty state are means over any states that are degenerate with them. Those within 0.3 eV can differ, since a flatter band nearby can outweigh that state.", "These states are calculated without spin–orbit coupling, which would split Hg 5d.", "The remaining notes are on the crystal's structure and ground state.", "A real form can lie above another if it is made at high pressure or temperature. DFT can also misrank two forms, as r²SCAN puts rutile above anatase, and hcp Co above bcc.", "With spin–orbit coupling a gap in r²SCAN is usually too narrow, so it needn't be nearer the real one than the gap without."], "caution": "Some of these results are doubtful; see the notes after them.", "values": {"filled_shells": {"K 3p": {"electrons_per_atom": 6.0, "centre_eV": -12.47, "lower_mark_eV": -12.5, "upper_mark_eV": -12.4}, "Hg 5d": {"electrons_per_atom": 9.9, "centre_eV": -4.51, "lower_mark_eV": -6.1, "upper_mark_eV": -1.8}, "F 2p": {"electrons_per_atom": 5.7, "centre_eV": -3.14, "lower_mark_eV": -5.6, "upper_mark_eV": -1.9}}, "shares_within_0.3_eV_of_the_valence_band_top_percent": {"F 2p": 60, "Hg 5d": 39, "the rest": 1}, "shares_within_0.3_eV_of_the_conduction_band_bottom_percent": {"F 2p": 3, "the rest": 97}, "shares_of_the_highest_filled_state_percent": {"F 2p": 61, "Hg 5d": 39}, "shares_of_the_lowest_empty_state_percent": {"the rest": 100}}, "structure": {"cell": {"a": 4.518}, "sites": [["K", "1a", 0, 0, 0], ["Hg", "1b", 0.5, 0.5, 0.5], ["F", "3c", 0, 0.5, 0.5]], "relaxed_in": "r²SCAN", "starting_structure": "a calculated one from the Materials Project"}, "ground_state": {"method": "r²SCAN", "program": "our DFT code", "energy_above_hull_meV_per_atom": 57, "magnetic_order": "none"}, "notes_on_the_results": {"notes": ["The highest energy at which K 3p holds most of the states is −12.43 eV, and the next band begins 5.75 eV above that.", "The rest of the states lies in shells that aren't named, such as most elements' outer s, or in no orbital, as between the atoms. At the conduction-band bottom it is so large that the named shells are a poor description. Most metals' empty p shells aren't projected on, so their neighbours' counts and shares take in part of that weight.", "The remaining notes are on the crystal's structure and ground state.", "The crystal lies 57 meV per atom above another structure of this formula, one from Alexandria in space group Pmma.", "At its size, the gap in r²SCAN is typically 20 to 40% too narrow, by our tests, and can be under half the real one."]}, "run_times": {"this_property": ["Our DFT code, r²SCAN single point with density of states (5 atoms, 6×6×6 k-mesh, 12×12×12 k-mesh for the density of states): 7 s on 4 vCPUs (AMD EPYC)."]}}